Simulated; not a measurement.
{"film": "amorphous In–Zn oxide (In:Zn = 1:3)", "defect": "one added H", "method": "Plane-wave PAW DFT in VASP 6.6.1, with the potentials In_d, Ga_d_GW, Zn, O and H, at 450 eV, in a periodic amorphous cell of about 72 metal atoms, made self-consistent at the one k-point (¼, ¼, ¼). Each run begins with a rough one in PBEsol, which in a charged cell gives a BRMIX warning, as it starts from neutral atoms. Every run is a single point at a structure that r²SCAN relaxed in our DFT code, in a cell that a learned potential had quenched. A defect's structure is a minimum from a search about one site. It needn't be the lowest there, nor its charge the stable one. The cell has one defect for about 100 O, and a uniform background cancels any charge. Its O are matched to the perfect film's by the least movement, which also names any vacant site, and a distance from the defect is from the nearest of that site and its H. r²SCAN and LAK are meta-GGAs, and HSE06 is a screened hybrid. A quadrupole coupling, as NMR sees it, is C_Q = eQV_zz/h, where V_zz is the largest principal value in size of the electric field gradient at the nucleus, with the atoms at rest and no spin. η is that tensor's asymmetry, from 0 to 1, and near 1 the sign of C_Q means little. Q is 2.85783 for ²H, −25.58 for ¹⁷O, 772 for ¹¹⁵In, 107 for ⁷¹Ga and 122 for ⁶⁷Zn, in mb (Pyykkö, Mol. Phys. 116, 1328, 2018), the last good to 8%. The cores are frozen, so their polarisation is left out. The atoms described are any H, any hydroxyl's O, the nearest metal to any H on metal and, where electrons are trapped, the nearby metal or pair of metals whose spheres gain most s electrons in r²SCAN. Beside an H, those must also match the metals that hold the electrons in our DFT code. If that leaves no O or no metal, the most changed one is added, which is that within 4 Å whose 1s level the defect moves most, up or down. In, Ga and Zn count as bonded to O within 2.65, 2.35 and 2.5 Å, and to H within 2.45, 2.2 and 2.25, and H to O within 1.3.", "film's_making": "The film is modelled by 7 cubic, periodic and stoichiometric cells of 153 atoms, with no surface and no hydrogen of their own. A learned potential cooled each from a melt, at 30 K/ps from 1,900 to 700 K, at no pressure. Most compositions were cooled more slowly, but those like this one then tend to crystallise. 3 more of this film's cells were dropped for beginning to crystallise. r²SCAN relaxed the cells to zero pressure, though a cube keeps a shear stress of about 1 GPa, and aged them: it put a vacancy (neutral, and +2) or a proton at each O, or a hydride beside each metal atom, relaxed, undid that and relaxed again, and kept any form that was over 0.04 eV lower with no O–O or metal–metal bond. A wider search can still find lower ones. A sputtered or ALD film isn't made so, and its structure may differ.", "known_errors": "Against PySCF's r²SCAN with all electrons in 11 small molecules, the gradients at In, Ga and Zn were on average 10 to 12% too small with the usual potentials, and 2 to 4% with semicore ones, which free the next s and p shells. With either they were about 4% too small at O, and 3% too large at H. In four cells of amorphous InGaZnO₄, semicore potentials raised In's by 10%, Ga's by 9% and Zn's by 4%. No value here is corrected for that. In five defects' cells with the usual potentials, a cutoff of 600 eV or four k-points moved an element's in r²SCAN by under 1% on average. No larger cell was tried, and no second code has repeated a film.", "lab_check": "Against seven measured couplings of Zn, Ga and O in crystalline oxides and hydroxides, r²SCAN's median miss was 20%, which misses our bar of 15%, LAK's 20% and HSE06's 18%. r²SCAN's were 20 to 26% too small at three Ga, 43% at the one Zn, and up to 17% too large at three O. With semicore potentials, which we tried afterwards, its median miss was 18%. We found none at In or H, or in a film.", "series": "Quadrupole couplings: added H atoms in amorphous In–Zn oxide (In:Zn = 1:3)", "cell": {"name": "cell 4, site 77", "atoms_with_no_defect": "In18 Zn54 O81", "side_Å": 12.36, "film's_density_g/cm³": 6.03}, "charge": "−1", "hydrogen_is": "a hydroxyl", "atoms_within_4_Å_of_the_defect_or_described_below,_by_their_numbers_in_this_cell,_xyz_in_Å": "H 153: 0.00 0.00 0.00; O 125: 0.70 -0.04 0.69; O 131: -1.35 0.64 -0.73; Zn 20: -0.34 0.89 2.07; Zn 40: -1.29 -2.04 -0.34; Zn 55: -0.77 2.42 -0.19; O 137: -0.41 -1.66 -2.00; Zn 30: 2.70 0.33 -0.10; Zn 65: -1.26 0.05 -2.60; Zn 38: 1.51 -1.86 -1.67; Zn 71: 1.20 1.48 -2.41; O 74: 2.67 -1.63 -0.15; O 130: 0.23 2.73 1.53; O 75: 2.25 2.19 -1.01; Zn 24: 2.17 -0.67 2.44; Zn 66: -3.22 1.03 -0.51; O 149: -0.11 -3.46 0.42; O 120: 2.17 -0.22 -2.75; O 127: -2.18 1.32 2.50; In 7: -1.07 -2.56 2.30; Zn 33: 1.76 -3.05 0.88; O 77: 0.85 0.36 3.52; O 136: 3.08 1.00 1.72; O 86: -0.45 1.95 -3.25; O 97: 1.13 -2.47 2.69; Zn 50: 2.18 2.70 1.68", "about_this_form": ["In r²SCAN this form's highest filled level lies over the conduction edge or within 0.3 eV of it, so in a larger cell the band may take its electrons.", "Its H is bonded as at charge +1, and metals nearby trap the two further electrons. Except in Ga-rich films with no In, such forms nearly always lie over their site's form at +1 in HSE06, even with the Fermi level at the conduction edge.", "The film doesn't go back once this defect is undone, so its changes include a lasting rearrangement."], "nuclei": [{"nucleus": "²H of atom 153", "is": "a hydroxyl's H", "neighbours_(and_how_many_O_each_metal_has)": "nearest O at 0.985 and 1.67 Å; its O has Zn at 1.97 Å (4 O), Zn at 2.17 Å (5 O), Zn at 2.37 Å (5 O)", "C_Q_MHz": {"r²SCAN": 0.23, "LAK": 0.227, "HSE06": 0.231}, "η": {"r²SCAN": 0.03, "LAK": 0.03, "HSE06": 0.03}}, {"nucleus": "¹⁷O of atom 125", "is": "a hydroxyl's O", "neighbours_(and_how_many_O_each_metal_has)": "Zn at 1.97 Å (4 O), Zn at 2.17 Å (5 O), Zn at 2.37 Å (5 O); H at 0.985 Å", "from_the_defect_Å": 0.98, "in_the_perfect_film": "Zn at 2.00 Å (5 O), Zn at 2.01 Å (4 O), Zn at 2.04 Å (5 O), In at 2.12 Å (5 O)", "moved_from_there_Å": 2.66, "in_the_perfect_film_in_r²SCAN": {"C_Q_MHz": 1.36, "η": 0.91}, "C_Q_MHz": {"r²SCAN": 5.18, "LAK": -5.47, "HSE06": -5.27}, "η": {"r²SCAN": 1.0, "LAK": 0.89, "HSE06": 0.99}}, {"nucleus": "¹¹⁵In of atom 7", "is": "a metal with a share of the trapped electrons", "neighbours": "O at 2.18, 2.21, 2.24 and 2.30 Å; nearest metal Zn at 2.70 Å", "from_the_defect_Å": 3.6, "in_the_perfect_film": "O at 2.09, 2.12, 2.13, 2.14 and 2.15 Å; nearest metal Zn at 2.96 Å", "moved_from_there_Å": 0.51, "s_electrons_gained_in_r²SCAN": 0.14, "in_the_perfect_film_in_r²SCAN": {"C_Q_MHz": 131, "η": 0.52}, "C_Q_MHz": {"r²SCAN": -115, "LAK": -127, "HSE06": -126}, "η": {"r²SCAN": 0.85, "LAK": 0.84, "HSE06": 0.87}}], "other_atoms_within_4_Å": {"columns": "the atom (and its neighbours), its distance from the defect in Å, C_Q in MHz in the perfect film in r²SCAN, the same here in r²SCAN, LAK and HSE06, and η here in r²SCAN", "rows": ["O 131 (Zn3, was Zn4) 1.67 -2.14 2.31 2.27 2.42 0.80", "Zn 20 (4 O) 2.28 26.1 -17.0 -17.3 -17.7 0.77", "Zn 40 (3 O, was 5 O) 2.44 -23.0 22.3 22.2 22.1 0.51", "Zn 55 (4 O) 2.54 21.7 -19.9 -20.3 -20.7 0.76", "O 137 (InZn3) 2.63 2.74 2.74 2.64 2.80 0.12", "Zn 30 (5 O, was 4 O) 2.72 18.2 14.1 14.5 14.3 0.92", "Zn 65 (5 O) 2.89 21.0 24.5 24.9 24.6 0.14", "Zn 38 (4 O) 2.91 11.7 27.2 27.7 27.5 0.66", "Zn 71 (3 O) 3.08 48.0 47.8 48.9 48.7 0.45", "O 74 (Zn4) 3.13 4.00 0.97 0.95 0.98 0.28", "O 130 (Zn4) 3.14 -3.68 -3.23 -3.10 -3.30 0.27", "O 75 (InZn3) 3.30 2.91 2.82 2.70 2.92 0.46", "Zn 24 (5 O) 3.33 13.3 26.7 27.4 26.8 0.24", "Zn 66 (4 O) 3.42 33.7 35.2 35.8 35.6 0.63", "O 149 (InZn3) 3.49 1.97 2.43 2.24 2.41 0.66", "O 120 (In2Zn2) 3.51 1.89 1.74 1.70 1.79 0.80", "O 127 (InZn3) 3.57 -2.43 -2.82 -2.68 -2.94 0.66", "Zn 33 (4 O) 3.63 -10.8 -17.5 -18.0 -18.2 0.56", "O 77 (InZn3) 3.64 -2.92 -2.42 -2.30 -2.60 0.16", "O 136 (Zn4) 3.66 2.70 -3.19 -3.10 -3.30 0.97", "O 86 (InZn4, was InZn3) 3.82 -3.01 -3.09 -3.01 -3.16 0.84", "O 97 (InZn3) 3.82 -2.47 -2.48 -2.30 -2.56 0.38", "Zn 50 (4 O) 3.85 24.1 24.2 24.6 24.8 0.81"]}, "run_times": ["r²SCAN ground state, with core levels and field gradients, in VASP, 2 runs (153 to 154 atoms): 269 to 417 s each on 16 vCPUs (AMD EPYC).", "LAK ground state, with core levels and field gradients, in VASP (154 atoms): 573 s on 16 vCPUs (AMD EPYC).", "HSE06 ground state, with core levels and field gradients, in VASP (154 atoms): 2,884 s on 16 vCPUs (AMD EPYC)."]}